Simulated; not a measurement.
{"material": "PdSb₂ on Si(110)", "family": "metallic compounds on silicon and germanium", "design": {"semiconductor": "Si", "face": "(110)", "contact": "PdSb2"}, "name": "PdSb₂ on Si(110)", "semiconductor": "Si", "semiconductor_face": "(110)", "contact": "PdSb2", "contact_structure": "relaxed from COD 9012347", "contact_space_group": "Pa-3", "spin": "none, so any magnetic order is left out", "terminating_element": null, "segregated_element": null, "method": "Periodic cells of alternating semiconductor and contact, each with two interfaces and its own orientation of the contact, which takes the strain. The learned potential PET-MAD chose each cell's endings and arrangement. Our DFT code then relaxed all but the semiconductor's middle in r²SCAN (PAW, 480 eV). A barrier joins r²SCAN's Fermi level to the bulk's HSE06 band edges through the electrostatic potential in that middle, with spin–orbit coupling in the valence edge. It and the interface energy are means of the cell's two interfaces. The interface energy is against the bulk semiconductor and the strained contact, whose strain energy is the learned potential's, at the chemical potentials given, which are in the middle of any range that is left free, and against the pure element for any added atoms. That with no reservoir has each cell at the potentials that favour it least, of those that the two crystals allow. A relaxation has settled once its forces are under 0.12 eV/Å and the next step promises under 0.03 eV, or once they are under 0.35 eV/Å and two steps have gained under 0.03 eV.", "check_against_measurements": {"summary": "This method failed its comparison with measurements on such contacts. Against published barriers of 12 compound contacts on Si and Ge, half of them sputtered nitrides and most with one reading, it was 0.30 eV off (root mean square). The difference between two contacts was 0.36 eV off, which is worse than the 0.26 eV of predicting none, and had the right sign in only 7 of 18 pairs that differ by 0.2 eV or more. Three of the nitrides, including the worst miss, had an amorphous layer at the interface, which the calculation lacks, but it fails without them too. SiGe and interface energies are unchecked. So these values are this method's, and aren't known to be a real contact's.", "properties": {}}, "notes": ["with one cell, the barrier is that of the arrangement found, and another search could give a different one", "every interface is clean and at 0 K; the search lets the outer 3 to 4 Å of each crystal mix, which for a reactive metal can take up most or all of the contact, as that may be only 11 Å thick", "the search is short and can miss the lowest arrangement, and the barriers have no image lowering or band bending", "the k-mesh is shifted to leave out the zone's centre, so states at a band's very edge aren't sampled; a negative barrier means that the Fermi level lies in the band, and its size is rough", "VASP supplied the band edges' small steps from the k-mesh to the true extrema, and the spin–orbit shift"], "electron_barrier_eV": 0.73, "hole_barrier_eV": 0.39, "hse06_band_gap_eV": 1.12, "interface_energy_J_per_m2": 0.67, "interface_energy_with_no_reservoir_J_per_m2": 0.8, "values_are": "means over the cells", "cells_without_a_result": 0, "barrier_standard_error_eV": 0.14, "barrier_standard_error_is": "from the 0.14 eV by which such a contact's cells usually scatter", "chemical_potentials_against_the_elements_eV": {"Si": 0.0, "Pd": -0.52, "Sb": -0.26}, "cells": [{"contact_face": "(110)", "contact_strains_percent": [2.1, 2.1], "area_angstrom2": 62.8, "formula": "Pd15Sb26Si84", "electron_barrier_eV": 0.73, "hole_barrier_eV": 0.39, "interface_energy_J_per_m2": 0.67, "k_mesh": [4, 4, 1], "largest_force_eV_per_angstrom": 0.056, "relaxation_settled": true, "thickest_mixed_layer_angstrom": 0.0, "contact_atoms": 41, "contact_atoms_over_3.6_angstrom_from_the_semiconductors": 28, "structure_from_the_learned_potential": {"lattice_angstrom": [[3.846, 5.44, 0.0], [-7.693, 5.44, 0.0], [-3.287, 1.038, 42.177]], "species": ["Pd", "Sb", "Pd", "Sb", "Sb", "Sb", "Sb", "Pd", "Sb", "Pd", "Si", "Si", "Si", "Si", "Si", "Si", "Si", "Si", "Si", "Si", "Si", "Si", "Si", "Si", "Si", "Si", "Si", "Si", "Si", "Si", "Si", "Si", "Si", "Si", "Si", "Si", "Si", "Si", "Si", "Si", "Si", "Si", "Si", "Si", "Si", "Si", "Si", "Si", "Si", "Si", "Si", "Si", "Si", "Si", "Si", "Si", "Si", "Si", "Si", "Si", "Si", "Si", "Si", "Si", "Si", "Si", "Si", "Si", "Si", "Si", "Si", "Si", "Si", "Si", "Si", "Si", "Si", "Si", "Si", "Si", "Si", "Si", "Si", "Si", "Si", "Si", "Si", "Si", "Si", "Si", "Si", "Si", "Si", "Si", "Pd", "Sb", "Pd", "Pd", "Sb", "Sb", "Sb", "Sb", "Pd", "Sb", "Pd", "Sb", "Sb", "Sb", "Pd", "Pd", "Sb", "Sb", "Sb", "Sb", "Pd", "Sb", "Pd", "Sb", "Sb", "Sb", "Pd", "Pd", "Sb", "Sb", "Sb"], "cartesian_positions_angstrom": [[-3.979, 4.273, -15.786], [-4.668, 9.559, -15.452], [-0.347, 1.476, -15.401], [0.105, 4.186, -15.398], [-1.549, 7.86, -14.695], [-6.218, 6.418, -13.455], [-3.319, 5.365, -13.492], [-0.569, 5.816, -13.262], [2.0, 6.461, -13.173], [-3.742, 8.183, -13.114], [-4.048, 10.186, -11.943], [-1.674, 7.651, -11.842], [1.918, 2.818, -11.637], [-0.002, 4.225, -11.584], [-3.903, 3.908, -11.442], [-1.85, 2.807, -11.323], [0.026, 0.066, -9.69], [-5.742, 6.886, -9.681], [-1.922, 6.721, -9.669], [-3.891, 5.412, -9.623], [0.035, 5.42, -9.559], [-1.909, 1.372, -9.494], [-3.823, 9.53, -7.773], [-1.933, 8.134, -7.755], [-5.749, 8.171, -7.705], [-3.867, 4.074, -7.686], [0.019, 4.074, -7.65], [-1.92, 2.748, -7.619], [-1.927, 6.802, -5.791], [-5.761, 6.806, -5.777], [-1.917, 1.351, -5.743], [-3.852, 5.438, -5.766], [0.011, -0.007, -5.803], [0.002, 5.448, -5.752], [-3.846, 4.08, -3.846], [-3.846, 9.519, -3.846], [0.0, 4.08, -3.846], [-1.923, 8.159, -3.846], [1.923, 2.72, -3.846], [-1.923, 2.72, -3.846], [-1.923, 6.8, -1.923], [-5.77, 6.8, -1.923], [-1.923, 1.36, -1.923], [-3.846, 5.44, -1.923], [0.0, 0.0, -1.923], [0.0, 5.44, -1.923], [-3.846, 4.08, 0.0], [-3.846, 9.519, 0.0], [0.0, 4.08, 0.0], [-1.923, 8.159, 0.0], [1.923, 2.72, 0.0], [-1.923, 2.72, 0.0], [-1.923, 6.8, 1.923], [-5.77, 6.8, 1.923], [-1.923, 1.36, 1.923], [-3.846, 5.44, 1.923], [0.0, 0.0, 1.923], [0.0, 5.44, 1.923], [-3.846, 4.08, 3.846], [-3.846, 9.519, 3.846], [0.0, 4.08, 3.846], [-1.923, 8.159, 3.846], [1.923, 2.72, 3.846], [-1.923, 2.72, 3.846], [-1.927, 6.796, 5.776], [-5.768, 6.804, 5.786], [-1.929, 1.356, 5.752], [-3.853, 5.433, 5.79], [-0.0, 0.005, 5.761], [-0.004, 5.437, 5.76], [-1.934, 2.722, 7.66], [-3.841, 9.518, 7.675], [-0.008, 4.07, 7.671], [-1.933, 8.15, 7.709], [-5.768, 8.159, 7.726], [-3.86, 4.08, 7.737], [1.915, 6.771, 9.54], [-0.022, 5.441, 9.57], [-7.684, 5.437, 9.588], [-1.942, 6.794, 9.644], [-5.765, 6.802, 9.674], [-3.862, 5.424, 9.7], [-1.938, 2.704, 11.423], [-0.025, 4.083, 11.473], [-3.826, 9.538, 11.516], [1.922, 2.772, 11.584], [-1.946, 8.1, 11.616], [-3.859, 4.031, 11.629], [1.825, 6.74, 13.282], [-0.001, 0.156, 13.321], [0.007, 5.283, 13.496], [-1.906, 6.67, 13.526], [-6.102, 7.424, 13.798], [-3.593, 4.914, 13.836], [-5.801, 5.2, 14.795], [-2.074, 3.102, 15.126], [-3.829, 6.944, 15.235], [0.503, 3.742, 15.236], [-4.453, 9.591, 15.467], [-1.499, 8.192, 15.63], [-6.194, 7.209, 16.746], [-0.072, 5.281, 17.447], [-3.403, 2.532, 17.45], [-2.976, 5.358, 17.497], [-3.628, 10.65, 17.76], [-1.143, 1.934, 18.731], [-4.921, 8.658, 18.902], [-5.827, 5.214, 19.848], [-3.457, 6.6, 19.847], [0.33, 3.933, 19.84], [-1.061, 7.936, 19.748], [-2.074, 4.556, 20.952], [1.754, 5.936, 21.011], [0.81, 2.499, 22.109], [-7.354, 5.255, 22.088], [-3.994, 8.014, 22.107], [-3.51, 2.537, 22.109], [-4.928, 4.572, 23.198], [-1.115, 5.964, 23.259], [-2.119, 2.571, 24.48], [0.265, 3.919, 24.362], [-3.51, 6.583, 24.377], [2.637, 5.297, 24.314], [-5.937, 7.32, 25.325], [-2.052, 8.599, 25.479]]}, "structure_relaxed_in_r2scan": {"lattice_angstrom": [[3.846, 5.44, 0.0], [-7.693, 5.44, 0.0], [-3.177, 1.008, 42.187]], "species": ["Pd", "Sb", "Pd", "Sb", "Sb", "Sb", "Sb", "Pd", "Sb", "Pd", "Si", "Si", "Si", "Si", "Si", "Si", "Si", "Si", "Si", "Si", "Si", "Si", "Si", "Si", "Si", "Si", "Si", "Si", "Si", "Si", "Si", "Si", "Si", "Si", "Si", "Si", "Si", "Si", "Si", "Si", "Si", "Si", "Si", "Si", "Si", "Si", "Si", "Si", "Si", "Si", "Si", "Si", "Si", "Si", "Si", "Si", "Si", "Si", "Si", "Si", "Si", "Si", "Si", "Si", "Si", "Si", "Si", "Si", "Si", "Si", "Si", "Si", "Si", "Si", "Si", "Si", "Si", "Si", "Si", "Si", "Si", "Si", "Si", "Si", "Si", "Si", "Si", "Si", "Si", "Si", "Si", "Si", "Si", "Si", "Pd", "Sb", "Pd", "Pd", "Sb", "Sb", "Sb", "Sb", "Pd", "Sb", "Pd", "Sb", "Sb", "Sb", "Pd", "Pd", "Sb", "Sb", "Sb", "Sb", "Pd", "Sb", "Pd", "Sb", "Sb", "Sb", "Pd", "Pd", "Sb", "Sb", "Sb"], "cartesian_positions_angstrom": [[-4.069, 4.318, -15.787], [-4.681, 9.539, -15.473], [-0.392, 1.489, -15.427], [0.123, 4.183, -15.403], [-1.561, 7.85, -14.658], [-6.206, 6.433, -13.513], [-3.275, 5.328, -13.48], [-0.57, 5.813, -13.26], [1.992, 6.475, -13.17], [-3.749, 8.172, -13.105], [-4.039, 10.198, -11.952], [-1.654, 7.643, -11.829], [1.918, 2.803, -11.628], [0.011, 4.222, -11.569], [-3.891, 3.904, -11.413], [-1.842, 2.81, -11.302], [0.032, 0.05, -9.688], [-5.745, 6.877, -9.671], [-1.919, 6.728, -9.657], [-3.886, 5.418, -9.611], [0.032, 5.417, -9.556], [-1.908, 1.358, -9.492], [-3.82, 9.525, -7.765], [-1.93, 8.134, -7.745], [-5.747, 8.171, -7.702], [-3.866, 4.075, -7.68], [0.018, 4.073, -7.648], [-1.921, 2.744, -7.621], [-1.928, 6.803, -5.787], [-5.76, 6.807, -5.778], [-1.915, 1.35, -5.743], [-3.852, 5.437, -5.764], [0.014, -0.01, -5.804], [0.0, 5.448, -5.752], [-3.846, 4.08, -3.846], [-3.846, 9.519, -3.846], [0.0, 4.08, -3.846], [-1.923, 8.159, -3.846], [1.923, 2.72, -3.846], [-1.923, 2.72, -3.846], [-1.923, 6.8, -1.923], [-5.77, 6.8, -1.923], [-1.923, 1.36, -1.923], [-3.846, 5.44, -1.923], [0.0, 0.0, -1.923], [0.0, 5.44, -1.923], [-3.846, 4.08, 0.0], [-3.846, 9.519, 0.0], [0.0, 4.08, 0.0], [-1.923, 8.159, 0.0], [1.923, 2.72, 0.0], [-1.923, 2.72, 0.0], [-1.923, 6.8, 1.923], [-5.77, 6.8, 1.923], [-1.923, 1.36, 1.923], [-3.846, 5.44, 1.923], [0.0, 0.0, 1.923], [0.0, 5.44, 1.923], [-3.846, 4.08, 3.846], [-3.846, 9.519, 3.846], [0.0, 4.08, 3.846], [-1.923, 8.159, 3.846], [1.923, 2.72, 3.846], [-1.923, 2.72, 3.846], [-1.925, 6.796, 5.778], [-5.768, 6.803, 5.784], [-1.93, 1.359, 5.757], [-3.852, 5.431, 5.791], [-0.002, 0.004, 5.761], [-0.002, 5.434, 5.762], [-1.931, 2.719, 7.668], [-3.843, 9.516, 7.673], [-0.005, 4.073, 7.678], [-1.933, 8.148, 7.71], [-5.77, 8.156, 7.722], [-3.857, 4.079, 7.736], [1.92, 6.77, 9.554], [-0.021, 5.445, 9.579], [-7.683, 5.431, 9.584], [-1.942, 6.798, 9.647], [-5.769, 6.798, 9.669], [-3.862, 5.429, 9.69], [-1.938, 2.711, 11.434], [-0.028, 4.091, 11.482], [-3.831, 9.517, 11.499], [1.913, 2.761, 11.575], [-1.937, 8.109, 11.614], [-3.857, 4.048, 11.622], [1.82, 6.721, 13.275], [-0.017, 0.133, 13.289], [-0.007, 5.288, 13.493], [-1.913, 6.682, 13.525], [-6.204, 7.423, 13.77], [-3.598, 4.917, 13.834], [-5.804, 5.242, 14.785], [-2.065, 3.086, 15.128], [-3.789, 6.938, 15.29], [0.498, 3.732, 15.244], [-4.48, 9.613, 15.439], [-1.526, 8.226, 15.632], [-6.17, 7.196, 16.708], [-0.102, 5.3, 17.436], [-3.43, 2.552, 17.451], [-2.994, 5.395, 17.517], [-3.608, 10.639, 17.749], [-1.138, 1.931, 18.675], [-4.933, 8.64, 18.839], [-5.843, 5.242, 19.861], [-3.469, 6.625, 19.873], [0.317, 3.932, 19.817], [-1.087, 7.983, 19.748], [-2.083, 4.57, 20.966], [1.769, 5.959, 20.968], [0.833, 2.529, 22.065], [-7.351, 5.27, 22.092], [-3.99, 8.011, 22.153], [-3.508, 2.538, 22.102], [-4.921, 4.574, 23.228], [-1.098, 5.947, 23.241], [-2.082, 2.544, 24.455], [0.295, 3.9, 24.341], [-3.482, 6.59, 24.403], [2.671, 5.287, 24.312], [-5.912, 7.37, 25.394], [-2.015, 8.587, 25.504]]}}], "notes_on_the_results": {"notes": ["the search could add or remove atoms at the chemical potentials given, as if from a reservoir, and the interface energy includes what that gained; had the two crystals been their only source, with pure elements left over, the same cells would give 0.80 J/m², or less if those elements reacted in turn"]}, "run_times": ["structure search with the learned potential PET-MAD (125 atoms): 624 s on 16 vCPUs (AMD EPYC).", "r²SCAN relaxation in our DFT code (125 atoms): 98 s on 16 vCPUs (AMD EPYC).", "r²SCAN single point in our DFT code (125 atoms): 659 s on 16 vCPUs (AMD EPYC)."]}